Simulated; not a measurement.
{"formula": "Ba2Ni2In3", "space_group": "C2/m", "property": "orbital make-up of the electronic states", "method": {"name": "r²SCAN, with Löwdin's projections of the states", "program": "our DFT code", "known_error": "In our tests on 61 crystals, our DFT code and VASP agreed within 0.05 eV on a centre and 1 point on a share nine times in ten, but another choice of orbitals often changes a share by 10 to 60% of itself, and typically moves a centre by 0.1 eV, or by 0.3 for an early metal's d and 0.7 for a metal's p."}, "notes": ["Our DFT code projects the states on free atoms' orbitals, made orthogonal by Löwdin's method, and our own script averages over energy, so counts and shares are approximate.", "A shell's centre is the mean energy of the middle 80% of its filled states, over all its element's atoms, and its marks are the means around their 10% and 90% points. Its count includes its share of the bonds, so a formally empty shell has one too.", "Energies are from the Fermi level, and states are counted down to −12 eV, or −17 for Ba 5p, In 5s and In 5p. A shell may have gaps between its marks, so its centre is a mean and needn't be a level. Weight in a distant band can pull a mark far out, and the centre too.", "Densities of states are of both spins, and are converged to about 5%, except beside narrow peaks and in dips. Those at the Fermi level are averaged over about 0.1 eV, so beside a steep edge they take in its tail.", "The rest of the states lies in shells that aren't named, such as most elements' outer s, or in no orbital, as between the atoms. Most metals' empty p shells aren't projected on, so their neighbours' counts and shares take in part of that weight.", "The empty d shell of Ba is projected on for the shares, and not for the counts.", "The d shell of Ba is wide enough to take in part of the neighbours' states, so its weight at the Fermi level can be too high.", "These states are calculated without spin–orbit coupling, which would split Ba 5p and In 5p."], "structure": {"cell": {"a": 11.989, "b": 4.4, "c": 8.098, "beta": 122.4}, "sites": [["Ba", "4i", 0.3656, 0, 0.2316], ["Ni", "4i", 0.3836, 0, 0.803], ["In", "2a", 0, 0, 0], ["In", "4i", 0.1546, 0, 0.4407]], "relaxed_in": "r²SCAN", "starting_structure": "a calculated one from the Alexandria database"}, "values": {"filled_shells": {"Ba 5p": {"electrons_per_atom": 5.9, "centre_eV": -14.03, "lower_mark_eV": -14.6, "upper_mark_eV": -13.7}, "Ni 3d": {"electrons_per_atom": 9.0, "centre_eV": -1.39, "lower_mark_eV": -2.2, "upper_mark_eV": -0.8}, "In 5s": {"electrons_per_atom": 1.3, "centre_eV": -5.61, "lower_mark_eV": -7.9, "upper_mark_eV": -2.0}, "In 5p": {"electrons_per_atom": 2.6, "centre_eV": -2.45, "lower_mark_eV": -7.1, "upper_mark_eV": -0.4}}, "states_at_the_fermi_level_per_eV_per_atom": 0.6, "mean_states_per_eV_per_atom_in_ranges_from_the_fermi_level": {"−1.5 to 0 eV": 1.54, "−0.3 to 0 eV": 0.71, "0 to 0.3 eV": 0.54, "0 to 1.5 eV": 0.62}, "shares_at_the_fermi_level_percent": {"In 5p": 34, "Ni 3d": 31, "Ba 5d": 24, "In 5s": 3, "the rest": 8}, "states_at_the_fermi_level_per_eV_per_atom_of_its_element": {"Ba 5d": 0.51, "Ni 3d": 0.65, "In 5s": 0.038, "In 5p": 0.48}}, "ground_state": {"method": "r²SCAN", "program": "our DFT code", "energy_above_hull_meV_per_atom": 147, "magnetic_order": "none"}, "notes_on_the_results": {"notes": ["Within 1.5 eV of the Fermi level the density of states, per eV and atom and averaged over about 0.1 eV, is highest (3.77) at −1.35 eV. It stays above half of that from −1.58 to −1.02 eV, which reaches beyond those 1.5 eV. Within 1.5 eV of the Fermi level it is lowest (0.53) at +0.15 eV."]}, "run_times": {"this_property": ["Our DFT code, r²SCAN single point with density of states, 2 runs (7 atoms, 9×9×9 k-mesh, 17×17×17 k-mesh for the density of states): 98 s to 1.8 min each on 16 vCPUs (AMD EPYC).", "Of these, the runs added for the analysis of the shells (methods run: r²SCAN) used 26 vCPU-minutes.", "Of these, the runs added for the analysis of the Fermi level (methods run: r²SCAN) used 28 vCPU-minutes.", "A calculation may also rest on runs that weren't added for it."]}}